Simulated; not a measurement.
{"formula": "WCr2Si6", "space_group": "C222", "property": "refractive index and optical absorption", "method": {"name": "r²SCAN by independent particles, moved to HSE06's gap, without excitons, local fields, phonons or spin–orbit coupling", "program": "dft"}, "notes": ["The onsets share the error of HSE06's gap. In our tests on eight compounds of Cr, Fe, Co or Ni without moments, HSE06's gap was always wider than the measured one, by 0.5 to 2.3 eV, about as much as it lay above plain r²SCAN's.", "Coordinates of k are in the reciprocal axes of the conventional cell.", "The remaining notes are on the crystal's structure and ground state.", "r²SCAN puts the magnetic metals Cr, Fe and Co too low in energy beside many of their compounds, so one that has been made can seem unstable, most of all where that element is among its competing phases.", "In an intermetallic compound, boride, carbide or silicide of a transition metal, the gap in r²SCAN can be too wide as well as too narrow."], "caution": "Some of these results are doubtful; see the notes after them.", "structure": {"cell": {"a": 4.473, "b": 7.699, "c": 6.407}, "sites": [["W", "2a", 0, 0, 0], ["Cr", "4k", 0.25, 0.25, 0.6647], ["Si", "4g", 0, 0.3333, 0], ["Si", "8l", 0.2432, 0.4154, 0.3398]], "relaxed_in": "r²SCAN", "starting_structure": "a calculated one from the Alexandria database"}, "values": {"refractive_index_at_long_wavelengths": 4.68, "electronic_permittivity": 21.9, "refractive_index_at_589_nm": 6.28, "refractive_index_at_589_nm_by_polarisation": {"along a": 6.53, "along b": 6.98, "along c": 5.18}, "birefringence_at_long_wavelengths": 0.255, "birefringence_at_589_nm": 1.801, "abbe_number": null, "onset_of_direct_absorption_at_1_per_μm_eV": 1.55, "onset_above_band_gap_eV": 0.42, "onset_of_direct_absorption_at_10_per_μm_eV": 1.75, "direct_absorption_at_589_nm_per_μm": 21, "efficiency_of_an_ideal_solar_cell_0.5_μm_thick_by_direct_absorption_percent": 22.1}, "ground_state": {"method": "r²SCAN", "program": "dft", "energy_above_hull_meV_per_atom": 57, "magnetic_order": "none"}, "notes_on_the_results": {"notes": ["The shift to HSE06's gap, of 0.68 eV, is probably set by d or f levels. It would then be false for the other transitions, and this spectrum far from the real one.", "Every transition is moved up by 0.68 eV, which makes the least direct gap 1.35 eV, as in HSE06. The band gap in HSE06 is 1.14 eV, and without phonons nothing is absorbed between the two.", "The transition across r²SCAN's least direct gap, at the zone-boundary point k = (0.5, 0.5, 0.5), is forbidden or nearly so: its Kane energy 2|p|²/m is under 0.01 eV. The first transition at that point whose mean Kane energy is 1 eV or more lies 1.22 eV higher.", "Some polarisation reaches 1 per μm at 1.51 eV, and at 1.60 eV all of them do, a spread of 0.10 eV. By axis, it is first reached at 1.51 eV along a, 1.59 eV along b and 1.60 eV along c.", "Up to 8 eV, the mean ε₂, smoothed by 0.1 eV, has peaks of 29 at 2.3 eV and 26 at 5.9 eV.", "Light of 589 nm lies above the direct gap, so the index there is the real part of a complex one, which we haven't tested and which can change fast with the wavelength. The mean index doesn't rise from 656 nm to 486, where it is 5.87 and 4.67, so it has no Abbe number.", "Sunlight (AM1.5G) offers 43.1 mA/cm² above the band gap of 1.14 eV, of which a film 500 nm thick on a mirror, with no reflection at its front, absorbs 28.8 by direct transitions. With only the radiative loss of a perfect absorber with that gap, a film's efficiency would be 22.1%. That is as uncertain as the absorption near the edge.", "The shift exceeds the gap that it corrects, so the strength of the absorption near the edge is uncertain. If p, d or f levels of W form a band edge, spin–orbit coupling mixes them, which can brighten a weak or forbidden transition, though not one that parity forbids, and can shrink the spread between polarisations."], "on_the_method": {"known_error": "In our test on pyrite, in which so large a shift was set by d levels, this method put the edge of absorption over 1 eV too high."}}, "run_times": {"this_property": ["HSE06 single point with band energies (9 atoms, 180 k-points, bands at 5 k-points): 26 s on 16 vCPUs (AMD EPYC).", "r²SCAN single point with independent-particle optics (9 atoms, 288 k-points, 144-point k-mesh for the optics, 74 bands, k·p interpolation between the k-points): 35 s on 4 vCPUs (AMD EPYC).", "r²SCAN single point with independent-particle optics (9 atoms, 288 k-points, 1 k-point for the optics, 27 empty bands): 20 s on 4 vCPUs (AMD EPYC).", "Together these used 11 vCPU-minutes."]}}